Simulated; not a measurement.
{"property": "hyperfine couplings of a paramagnetic defect, as ESR and ENDOR would see them", "host": "α-quartz SiO₂", "formula": "SiO2", "defect": "Ge on a site of Si next to N on a site of O", "symbol": "Ge_Si–N_O", "charge": 1, "spin_S": "1", "method": "Every coupling is calculated by DFT, and not measured, in the plane-wave PAW program VASP 6.6.1 (a patched build), with the tensors as in Szász, Hornos, Marsman and Gali (Phys. Rev. B 88, 075202). Each is under its method's name: the screened hybrid HSE06; DD-PBE0, an unscreened hybrid with a share of 1/ε∞ = 0.417 of exact exchange (with ε∞ from r²SCAN in our DFT code); the meta-GGA r²SCAN; or the GGA PBEsol. With less exact exchange a trapped carrier tends to spread further. The cell has 144 sites, on r²SCAN's lattice from our DFT code, with the Γ point alone, a cutoff of 400 eV and the PAW files Ge_d_GW, N, O and Si_GW. The starting structure and the spin came from an earlier search over sites, shapes and spins, in r²SCAN and HSE06 in our DFT code. HSE06 relaxed it at that spin, aiming at forces under 0.05 eV/Å. Each method was then made self-consistent at that one structure and spin, from HSE06's orbitals. The contact term includes VASP's perturbative term for the core's polarisation at N and O, which VASP finds with a GGA's potential in every method. It leaves out the frozen core's polarisation at Ge and Si. The calculation is scalar-relativistic, with no spin–orbit coupling, and so has no g shift and no orbital term. It has no vibrations either. Nuclear spins, moments and abundances are from EasySpin's table, after Stone (IAEA INDC(NDS)-0658 and 0650).", "lab_check": "For nuclei other than transition-metal guests' own, the method passed its check against 73 measured couplings of 45 centres: HSE06's median error in a coupling's size was 7%, with 65 within 30%. DD-PBE0's was 7%, r²SCAN's 10% and PBEsol's 19%. HSE06's median error in 16 measured quadrupole couplings' sizes was 8%, and 58 of 71 centres had the point group of their source's model. Signs weren't checked, and many of the measured values were read from abstracts or from others' tables. Another 8 measured centres have no finished calculation.", "known_error": "In tests in HSE06 on a few centres, the largest coupling of the atom with the most spin changed by up to 7% in a cell twice as large (5 centres, in SiC, AlN, Si₃N₄ and HfO₂), by up to 3% with a higher cutoff and finer grids (9 centres), and by under 1% when relaxed further (10). In the first two of those tests, weaker couplings changed by up to 11% and 6%. All of those were at the Γ point. For five more centres in smaller cells of InGaZnO₄, In₂O₃ and ZnO, three of them at a mean-value point, the higher cutoff and finer grids changed none by over 4%. In narrower gaps the spin reaches further, and the errors are larger: for Se⁺ in Si, in PBEsol, 512 sites on a mesh changed the nearest Si's coupling by about 20%, and a weaker one by over a factor of two. Each PAW file was tested on a few small radicals or free ions, against all-electron X2C in PySCF in the same functional, with the coupling's operator by our own code. Each isotope below has VASP's error in a for the worst test with s-like spin, and for the worst with pure p or d spin, whose a comes from polarisation alone, where there was such a test. Those errors are percentages of the all-electron HSE06 value, and a positive one lies on the side away from zero. With p or d spin, much of r²SCAN's and PBEsol's difference from HSE06 in a is this error in the core's treatment, so b and the atoms' spins compare the functionals more fairly. The field gradients weren't tested in that way. Quadrupole couplings of B, Zn, Ga, Ge and In may be somewhat off. Searching 61 defects again, with three times the random moves, found a lower state at 7 of their 183 stable charges (4%).", "definitions": "Couplings are for H = S·A·I, with the state's whole spin S, and include the sign of the isotope's magnetic moment. The isotropic part a is the contact term. The axial part b is half of the dipolar principal value of largest size, so an axial tensor has a + 2b along its axis and a − b across it. At g = 2, 28.0 MHz splits a line by 1 mT. Vzz is the electric field gradient's principal value of largest size, and η is |Vxx − Vyy|/|Vzz|. In the methods other than HSE06, b and Vzz are from the principal values whose axes lie nearest to HSE06's. An atom's spin is the net spin, in electrons, of all the space that is nearer to it than to any other atom, so a vacancy's is shared among its neighbours. The parts by angular momentum are those within its PAW sphere, which misses much of a diffuse orbital and can take in some of a neighbour's. Places are in Å from the defect's middle. They and the axes are in the Cartesian frame of the primitive cell below. A small v is a vacancy.", "structure_in_HSE06": {"in_words": "One Ge lies on a 4-fold site of Si, with 3 O at 1.70 to 1.71 Å and 1 N at 1.90 Å. One N lies on a 2-fold site of O, with 1 Si at 1.81 Å and 1 Ge at 1.90 Å. Those two atoms are 1.90 Å apart.", "atoms_as_element_x_y_z_spin": ["Ge 0.35 -0.77 0.43 0.00", "N -0.35 0.77 -0.43 1.80", "O -0.74 -1.18 1.67 0.02", "O 1.90 -0.30 0.98 0.00", "O 0.29 -1.80 -0.92 0.03", "Si -1.41 1.56 -1.68 -0.01"]}, "spin_on_all_atoms_by_element": {"HSE06": {"Ge": 0.0, "N": 1.8, "O": 0.21, "Si": -0.01}, "DD-PBE0": {"Ge": -0.01, "N": 1.86, "O": 0.15, "Si": -0.01}, "r²SCAN": {"Ge": -0.01, "N": 1.75, "O": 0.27, "Si": -0.01}, "PBEsol": {"Ge": 0.0, "N": 1.62, "O": 0.38, "Si": 0.0}}, "isotopes": {"¹⁴N": {"I": "1", "γ/2π_MHz/T": 3.078, "Q_barn": 0.02044, "natural_abundance_percent": 99.632, "tests_on_radicals": {"with s-like spin": {"all_electron_a_in_HSE06_MHz": 127, "VASP's_error_percent": {"HSE06": 2, "r²SCAN": 13, "PBEsol": 5}}, "with pure p spin": {"all_electron_a_in_HSE06_MHz": 26.2, "VASP's_error_percent": {"HSE06": 6, "r²SCAN": 67, "PBEsol": 22}}, "VASP's_error_in_b_in_HSE06_percent": 3}}, "⁷³Ge": {"I": "9/2", "γ/2π_MHz/T": -1.49, "Q_barn": -0.19, "natural_abundance_percent": 7.73, "tests_on_radicals": {"with s-like spin": {"all_electron_a_in_HSE06_MHz": -209, "VASP's_error_percent": {"HSE06": -3, "r²SCAN": -4, "PBEsol": 0}}, "with pure p spin": {"all_electron_a_in_HSE06_MHz": -60.2, "VASP's_error_percent": {"HSE06": -12, "r²SCAN": -18, "PBEsol": 1}}, "VASP's_error_in_b_in_HSE06_percent": -1}}, "²⁹Si": {"I": "1/2", "γ/2π_MHz/T": -8.465, "natural_abundance_percent": 4.6832, "tests_on_radicals": {"with s-like spin": {"all_electron_a_in_HSE06_MHz": -416, "VASP's_error_percent": {"HSE06": 1, "r²SCAN": -5, "PBEsol": 2}}, "with pure p spin": {"all_electron_a_in_HSE06_MHz": -145, "VASP's_error_percent": {"HSE06": 3, "r²SCAN": -15, "PBEsol": 8}}, "VASP's_error_in_b_in_HSE06_percent": -1}}, "¹⁷O": {"I": "5/2", "γ/2π_MHz/T": -5.774, "Q_barn": -0.0256, "natural_abundance_percent": 0.038, "tests_on_radicals": {"with s-like spin": {"all_electron_a_in_HSE06_MHz": -275, "VASP's_error_percent": {"HSE06": 3, "r²SCAN": 15, "PBEsol": 6}}, "with pure p spin": {"all_electron_a_in_HSE06_MHz": -58.8, "VASP's_error_percent": {"HSE06": 5, "r²SCAN": 69, "PBEsol": 19}}, "VASP's_error_in_b_in_HSE06_percent": 2}}}, "about_the_shells": "No symmetry was imposed on the runs. The approximate point group has those of the crystal's operations that keep the nearby atoms within 0.07 Å (0.2 Å in a flexible network, if its bonds match), and the main spins and their couplings within 15%, in HSE06 or on a mesh if one was run. Spins and tensors are averaged over it, since the supercell and its k-point often have less symmetry than the defect. Where they split like nuclei by more than that, the group found is too low. A shell is the nuclei of one element that lie about as far from the defect's middle and whose principal values match within about 5% of the largest, by symmetry or by chance. Its values are their mean, and its place, neighbours and axis are those of one of them. Only the defect's own atoms, those with the most spin and the most strongly coupled are given, and none that lies nearly as close to the defect's image in the next cell. The values are for one frozen structure, whose spin can be gathered on fewer atoms than ESR finds. A real centre that hops or tunnels between like distortions shows their average, and one on another of the host's sites may differ.", "approximate_point_group": "C1", "shells": [{"nucleus": "¹⁴N", "count": 1, "role": "the defect's own and the one with the most spin in HSE06", "place_Å": "-0.35 0.77 -0.43", "neighbours": "1 Si at 1.81 Å and 1 Ge at 1.90 Å", "spin_on_each_atom": {"HSE06": 1.801, "DD-PBE0": 1.856, "r²SCAN": 1.748, "PBEsol": 1.625}, "spin_in_its_sphere_in_HSE06": {"s": 0.044, "p": 1.175}, "isotropic_a_MHz": {"HSE06": 29.0, "DD-PBE0": 34.8, "r²SCAN": 54.5, "PBEsol": 21.7}, "core's_part_of_a_in_HSE06_MHz": -44.1, "axial_b_MHz": {"HSE06": -22.1, "DD-PBE0": -22.6, "r²SCAN": -21.6, "PBEsol": -19.6}, "principal_values_in_HSE06_MHz": [51.8, 50.4, -15.3], "axis_of_b_in_HSE06": "-0.49 0.64 -0.60", "quadrupole_coupling_eQVzz/h_MHz": {"HSE06": -4.15, "DD-PBE0": -4.36, "r²SCAN": -3.87, "PBEsol": -3.22}, "η_in_HSE06": 0.02}, {"nucleus": "⁷³Ge", "count": 1, "role": "the defect's own", "place_Å": "0.35 -0.77 0.43", "from_the_nearest_atom_with_the_most_spin_Å": 1.9, "neighbours": "3 O at 1.70 to 1.71 Å and 1 N at 1.90 Å", "spin_on_each_atom": {"HSE06": -0.004, "DD-PBE0": -0.006, "r²SCAN": -0.01, "PBEsol": -0.003}, "spin_in_its_sphere_in_HSE06": {"s": -0.007, "p": -0.018, "d": 0.006}, "isotropic_a_MHz": {"HSE06": 9.63, "DD-PBE0": 10.4, "r²SCAN": 10.6, "PBEsol": 9.51}, "axial_b_MHz": {"HSE06": 0.39, "DD-PBE0": 0.47, "r²SCAN": 0.51, "PBEsol": 0.35}, "principal_values_in_HSE06_MHz": [10.4, 9.39, 9.11], "axis_of_b_in_HSE06": "-0.20 0.95 -0.23", "quadrupole_coupling_eQVzz/h_MHz": {"HSE06": -56.4, "DD-PBE0": -60.2, "r²SCAN": -50.5, "PBEsol": -46.3}, "η_in_HSE06": 0.02}, {"nucleus": "²⁹Si", "count": 1, "place_Å": "-1.41 1.56 -1.68", "from_the_nearest_atom_with_the_most_spin_Å": 1.81, "neighbours": "3 O at 1.58 Å and 1 N at 1.81 Å", "spin_on_each_atom": {"HSE06": -0.007, "DD-PBE0": -0.007, "r²SCAN": -0.014, "PBEsol": -0.006}, "spin_in_its_sphere_in_HSE06": {"s": -0.005, "p": -0.014, "d": -0.001}, "isotropic_a_MHz": {"HSE06": 19.9, "DD-PBE0": 21.3, "r²SCAN": 22.7, "PBEsol": 18.9}, "axial_b_MHz": {"HSE06": -0.54, "DD-PBE0": -0.49, "r²SCAN": -0.24, "PBEsol": -0.49}, "principal_values_in_HSE06_MHz": [20.6, 20.3, 18.8], "axis_of_b_in_HSE06": "0.51 -0.56 0.66"}, {"nucleus": "¹⁷O", "count": 1, "place_Å": "-2.22 0.30 -2.19", "from_the_nearest_atom_with_the_most_spin_Å": 2.6, "neighbours": "2 Si at 1.58 to 1.64 Å", "spin_on_each_atom": {"HSE06": 0.064, "DD-PBE0": 0.049, "r²SCAN": 0.08, "PBEsol": 0.098}, "spin_in_its_sphere_in_HSE06": {"s": 0.002, "p": 0.058}, "isotropic_a_MHz": {"HSE06": -6.47, "DD-PBE0": -7.13, "r²SCAN": -8.06, "PBEsol": -4.66}, "core's_part_of_a_in_HSE06_MHz": 4.89, "axial_b_MHz": {"HSE06": -5.63, "DD-PBE0": -4.54, "r²SCAN": -6.81, "PBEsol": -7.72}, "principal_values_in_HSE06_MHz": [-17.7, -1.47, -0.2], "axis_of_b_in_HSE06": "0.70 -0.23 0.68", "quadrupole_coupling_eQVzz/h_MHz": {"HSE06": -5.01, "DD-PBE0": -5.22, "r²SCAN": -4.64, "PBEsol": -4.46}, "η_in_HSE06": 0.1}, {"nucleus": "¹⁷O", "count": 1, "place_Å": "0.29 -1.80 -0.92", "from_the_nearest_atom_with_the_most_spin_Å": 2.7, "neighbours": "1 Si at 1.63 Å and 1 Ge at 1.71 Å", "spin_on_each_atom": {"HSE06": 0.032, "DD-PBE0": 0.025, "r²SCAN": 0.04, "PBEsol": 0.053}, "spin_in_its_sphere_in_HSE06": {"s": 0.002, "p": 0.028}, "isotropic_a_MHz": {"HSE06": -8.07, "DD-PBE0": -8.02, "r²SCAN": -8.96, "PBEsol": -7.66}, "core's_part_of_a_in_HSE06_MHz": 2.23, "axial_b_MHz": {"HSE06": -2.87, "DD-PBE0": -2.39, "r²SCAN": -3.46, "PBEsol": -4.1}, "principal_values_in_HSE06_MHz": [-13.8, -5.77, -4.64], "axis_of_b_in_HSE06": "-0.12 0.99 -0.10", "quadrupole_coupling_eQVzz/h_MHz": {"HSE06": -6.75, "DD-PBE0": -6.88, "r²SCAN": -6.39, "PBEsol": -6.22}, "η_in_HSE06": 0.38}, {"nucleus": "¹⁷O", "count": 1, "place_Å": "-0.35 2.10 -2.72", "from_the_nearest_atom_with_the_most_spin_Å": 2.65, "neighbours": "2 Si at 1.58 to 1.63 Å", "spin_on_each_atom": {"HSE06": 0.03, "DD-PBE0": 0.022, "r²SCAN": 0.038, "PBEsol": 0.05}, "spin_in_its_sphere_in_HSE06": {"s": 0.001, "p": 0.027}, "isotropic_a_MHz": {"HSE06": -3.94, "DD-PBE0": -3.93, "r²SCAN": -4.78, "PBEsol": -3.39}, "core's_part_of_a_in_HSE06_MHz": 2.22, "axial_b_MHz": {"HSE06": -2.67, "DD-PBE0": -2.11, "r²SCAN": -3.35, "PBEsol": -3.98}, "principal_values_in_HSE06_MHz": [-9.28, -1.59, -0.95], "axis_of_b_in_HSE06": "0.52 -0.43 0.74", "quadrupole_coupling_eQVzz/h_MHz": {"HSE06": -4.97, "DD-PBE0": -5.12, "r²SCAN": -4.64, "PBEsol": -4.51}, "η_in_HSE06": 0.21}, {"nucleus": "¹⁷O", "count": 1, "place_Å": "-2.25 2.60 -0.85", "from_the_nearest_atom_with_the_most_spin_Å": 2.67, "neighbours": "2 Si at 1.58 to 1.64 Å", "spin_on_each_atom": {"HSE06": 0.029, "DD-PBE0": 0.021, "r²SCAN": 0.036, "PBEsol": 0.047}, "spin_in_its_sphere_in_HSE06": {"p": 0.026}, "isotropic_a_MHz": {"HSE06": -0.53, "DD-PBE0": -0.81, "r²SCAN": -1.1, "PBEsol": 0.16}, "core's_part_of_a_in_HSE06_MHz": 2.24, "axial_b_MHz": {"HSE06": -2.57, "DD-PBE0": -2.07, "r²SCAN": -3.16, "PBEsol": -3.68}, "principal_values_in_HSE06_MHz": [-5.67, 2.5, 1.59], "axis_of_b_in_HSE06": "-0.52 0.65 -0.56", "quadrupole_coupling_eQVzz/h_MHz": {"HSE06": -5.27, "DD-PBE0": -5.41, "r²SCAN": -4.97, "PBEsol": -4.88}, "η_in_HSE06": 0.24}, {"nucleus": "¹⁷O", "count": 1, "place_Å": "-0.74 -1.18 1.67", "from_the_nearest_atom_with_the_most_spin_Å": 2.89, "neighbours": "1 Si at 1.63 Å and 1 Ge at 1.70 Å", "spin_on_each_atom": {"HSE06": 0.021, "DD-PBE0": 0.015, "r²SCAN": 0.026, "PBEsol": 0.035}, "spin_in_its_sphere_in_HSE06": {"p": 0.019}, "isotropic_a_MHz": {"HSE06": 0.3, "DD-PBE0": -0.06, "r²SCAN": -0.04, "PBEsol": 0.82}, "core's_part_of_a_in_HSE06_MHz": 1.62, "axial_b_MHz": {"HSE06": -1.96, "DD-PBE0": -1.61, "r²SCAN": -2.29, "PBEsol": -2.58}, "principal_values_in_HSE06_MHz": [-3.62, 2.59, 1.92], "axis_of_b_in_HSE06": "0.07 -0.69 0.72", "quadrupole_coupling_eQVzz/h_MHz": {"HSE06": -7.18, "DD-PBE0": -7.27, "r²SCAN": -6.9, "PBEsol": -6.83}, "η_in_HSE06": 0.38}], "zero_field_splitting": {"about": "It's for H = D(Sz² − S(S+1)/3) + E(Sx² − Sy²), and has only the electrons' magnetic dipole interaction, in one spin-polarised determinant. That leaves out spin–orbit coupling, which matters beside heavier atoms, or where two spins share one atom or a diatomic. It isn't corrected for spin contamination, which can change it by tens of per cent. A D or an E under about 150 MHz can be wholly the supercell's, and where E is near D/3, D's sign means little. Unless symmetry makes it zero, a small E beside a large D is rough, and is given only as a bound. It missed its check against 8 measured centres in diamond, SiC and h-BN: HSE06's median error in D's size was 42%, with 6 too large, and PBEsol's was 23%.", "D_MHz": {"HSE06": 51158, "DD-PBE0": 54407, "r²SCAN": 50349, "PBEsol": 39971}, "size_of_E_MHz": {"HSE06": "under 660", "DD-PBE0": "under 700", "r²SCAN": "under 680", "PBEsol": "under 520"}, "axis_in_HSE06": "-0.49 0.64 -0.60"}, "agreement_between_methods": {"about": "Each is against HSE06. The overlap is 1 − Σ|s − s′|/Σ(|s| + |s′|) over all atoms, and is 1 where their spins are the same. The counts and the mean are over the shells above that have a principal value of 5 MHz or more in HSE06, and the mean is of the changes' sizes, in the principal value whose axis lies nearest to that of HSE06's largest.", "DD-PBE0": {"overlap_of_the_atoms'_spins": 0.97, "shells_with_the_same_sign_of_a": "7 of 7", "same_strongest_shell": true, "mean_change_in_the_largest_principal_value_percent": 10}, "r²SCAN": {"overlap_of_the_atoms'_spins": 0.97, "shells_with_the_same_sign_of_a": "7 of 7", "same_strongest_shell": true, "mean_change_in_the_largest_principal_value_percent": 23}, "PBEsol": {"overlap_of_the_atoms'_spins": 0.91, "shells_with_the_same_sign_of_a": "6 of 7", "same_strongest_shell": true, "mean_change_in_the_largest_principal_value_percent": 15}}, "host_crystal": {"space_group": "P3_221", "primitive_cell_Å": ["4.9192 0.0000 0.0000", "-2.4596 4.2602 0.0000", "0.0000 0.0000 5.4160"], "supercell_matrix": [[-2, 1, 0], [-2, -3, 0], [2, 1, 2]], "nearest_image_Å": 13}, "run_times": ["a rough start in PBEsol or PBEsol+U, an HSE06 relaxation, and the couplings in HSE06 and then in the three other methods, in VASP (144 atoms): 5,012 s on 16 vCPUs (AMD EPYC)."]}